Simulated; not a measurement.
{"formula": "CdCr2SnO6", "space_group": "R3", "property": "band gap", "method": {"name": "HSE06, without phonons or spin–orbit coupling, but for the values that name the coupling", "program": "dft", "known_error": "In our tests on 44 magnetic insulators of 3d metals, HSE06 missed the measured gap, mostly an edge of absorption, by 0.7 eV on average, and was usually too wide."}, "notes": ["Whether the gap is direct is judged in the zone of the magnetic cell, which is twice as large as the crystal's primitive cell and folds its bands.", "Excitations within a partly filled d shell can absorb light far below this gap.", "That is with the moments along c, and is only an estimate, since a magnet's band edges may be other states in the two methods.", "The remaining notes are on the crystal's structure and ground state.", "r²SCAN+U can choose the wrong magnetic order, or give one to a crystal that really has none."], "values": {"band_gap_eV": 3.6, "gap_type": "indirect", "least_direct_gap_eV": 3.89, "band_gap_with_spin_orbit_eV": 3.6, "sizes_of_the_largest_moments_within_atomic_spheres_μB": {"Cr": 2.48}}, "structure": {"cell": {"a": 5.257, "c": 13.861}, "sites": [["Cd", "3a", 0, 0, 0], ["Cr", "3a", 0, 0, 0.2222], ["Cr", "3a", 0, 0, 0.7259], ["Sn", "3a", 0, 0, 0.5195], ["O", "9b", 0.0342, 0.3422, 0.8], ["O", "9b", 0.0782, 0.7235, 0.2944]], "relaxed_in": "r²SCAN+U (U = 1 eV on Cr)", "starting_structure": "a calculated one from the Alexandria database"}, "ground_state": {"method": "r²SCAN+U", "program": "dft", "energy_above_hull_meV_per_atom": 75, "band_gap_eV": 2.42, "band_gap_with_spin_orbit_eV": 2.41, "magnetic_order": "antiferromagnetic"}, "notes_on_the_results": {"notes": ["Spin–orbit coupling doesn't change the gap in r²SCAN+U on this structure, and so is taken not to change HSE06's."]}, "run_times": {"this_property": ["HSE06 single point (20 atoms, 32 k-points, spin-polarised): 11 s on 16 vCPUs (AMD EPYC)."]}}